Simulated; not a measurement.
{"formula": "Tl5Br4Cl", "space_group": "Immm", "property": "orbital make-up of the electronic states", "method": {"name": "r²SCAN+rVV10, with Löwdin's projections of the states", "program": "our DFT code", "known_error": "In our tests on 61 crystals, our DFT code and VASP agreed within 0.05 eV on a centre and 1 point on a share nine times in ten, but another choice of orbitals often changes a share by 10 to 60% of itself, and typically moves a centre by 0.1 eV, or by 0.3 for an early metal's d and 0.7 for a metal's p."}, "notes": ["Our DFT code projects the states on free atoms' orbitals, made orthogonal by Löwdin's method, and our own script averages over energy, so counts and shares are approximate.", "A shell's centre is the mean energy of the middle 80% of its filled states, over all its element's atoms, and its marks are the means around their 10% and 90% points. Its count includes its share of the bonds, so a formally empty shell has one too.", "Energies are from the valence-band top, and states are counted down to −17 eV. A shell may have gaps between its marks, so its centre is a mean and needn't be a level. Weight in a distant band can pull a mark far out, and the centre too.", "The shares of the highest filled and the lowest empty state are means over any states that are degenerate with them. Those within 0.3 eV can differ, since a flatter band nearby can outweigh that state.", "The rest of the states lies in shells that aren't named, such as most elements' outer s, or in no orbital, as between the atoms.", "These states are calculated without spin–orbit coupling, which would split Br 4p and Tl 6p.", "The remaining notes are on the crystal's structure and ground state.", "Without spin–orbit coupling, the gap in r²SCAN+rVV10 of a halide of Tl or Pb is typically about 10% too narrow.", "With spin–orbit coupling a gap in r²SCAN+rVV10 is usually too narrow, so it needn't be nearer the real one than the gap without."], "structure": {"cell": {"a": 4.64, "b": 6.555, "c": 23.115}, "sites": [["Tl", "2a", 0, 0, 0], ["Tl", "4i", 0, 0, 0.2024], ["Tl", "4i", 0, 0, 0.4059], ["Br", "4j", 0.5, 0, 0.1009], ["Br", "4j", 0.5, 0, 0.3041], ["Cl", "2d", 0.5, 0, 0.5]], "relaxed_in": "r²SCAN+rVV10", "starting_structure": "a calculated one from the Alexandria database"}, "values": {"filled_shells": {"Tl 6s": {"electrons_per_atom": 1.9, "centre_eV": -3.9, "lower_mark_eV": -5.2, "upper_mark_eV": -0.7}, "Tl 6p": {"electrons_per_atom": 0.8, "centre_eV": null, "lower_mark_eV": null, "upper_mark_eV": -1.5}, "Br 4p": {"electrons_per_atom": 5.4, "centre_eV": -2.06, "lower_mark_eV": -4.0, "upper_mark_eV": -0.8}, "Cl 3p": {"electrons_per_atom": 5.4, "centre_eV": -2.4, "lower_mark_eV": -4.1, "upper_mark_eV": -1.2}}, "shares_within_0.3_eV_of_the_valence_band_top_percent": {"Br 4p": 51, "Tl 6s": 35, "Cl 3p": 10, "Tl 6p": 3, "the rest": 1}, "shares_within_0.3_eV_of_the_conduction_band_bottom_percent": {"Tl 6p": 82, "Br 4p": 2, "Tl 6s": 1, "the rest": 14}, "shares_of_the_highest_filled_state_percent": {"Br 4p": 51, "Tl 6s": 37, "Cl 3p": 11, "the rest": 1}, "shares_of_the_lowest_empty_state_percent": {"Tl 6p": 84, "the rest": 15}}, "ground_state": {"method": "r²SCAN+rVV10", "program": "our DFT code", "energy_above_hull_meV_per_atom": 36, "magnetic_order": "none"}, "notes_on_the_results": {"notes": ["Part of Tl 6p lies far down, among the s bands, which pull its lower mark down to −14.4 eV, and can pull its centre too, which comes out at −4.33 eV, so neither is given as a value."]}, "run_times": {"this_property": ["Our DFT code, r²SCAN+rVV10 single point with density of states (10 atoms, 6×6×6 k-mesh, 12×12×12 k-mesh for the density of states): 51 s on 16 vCPUs (AMD EPYC)."]}}